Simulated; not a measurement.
{"formula": "La2MgPdO6", "space_group": "P2_1/c", "property": "electric field gradients and quadrupole couplings", "method": {"name": "r²SCAN", "program": "dft", "known_error": "In our tests on 74 crystals, 83 quadrupole couplings of various elements lay typically 10% from the measured ones, and within 25% four times in five, though small ones can be far off."}, "notes": ["The gradients are for atoms at rest. Vzz is the tensor's principal value of largest size. A coupling is the size of eQVzz/h, for the isotope's tabulated quadrupole moment Q (Stone, IAEA, INDC(NDS)-0833, 2021). A site's number counts its element's sites in the structure's order.", "The remaining notes are on the crystal's structure and ground state.", "In our tests on compounds of Rh, Ir, Pd, Pt or Au with oxygen or a halogen, the gap in r²SCAN was typically 30 to 50% narrower than HSE06's, which may itself be too wide."], "caution": "Some of these results are doubtful; see the notes after them.", "values": {"sites": {"La": {"Vzz_1e21_V_per_m2": -11.5, "asymmetry": 0.37, "Vzz_axis": "at 46° to its shortest bond (to O)", "isotope": "139La", "quadrupole_coupling_size_MHz": 57.3, "highest_NQR_line_MHz": 12.1}, "Mg": {"Vzz_1e21_V_per_m2": 0.081, "asymmetry": 0.86, "isotope": "25Mg", "quadrupole_coupling_size_MHz": 0.39, "highest_NQR_line_MHz": 0.105}, "Pd": {"Vzz_1e21_V_per_m2": null}, "O1": {"Vzz_1e21_V_per_m2": 10.9, "asymmetry": 0.08, "isotope": "17O", "quadrupole_coupling_size_MHz": 6.74, "highest_NQR_line_MHz": 2.02}, "O2": {"Vzz_1e21_V_per_m2": 10.9, "asymmetry": 0.16, "isotope": "17O", "quadrupole_coupling_size_MHz": 6.72, "highest_NQR_line_MHz": 2.01}, "O3": {"Vzz_1e21_V_per_m2": 10.9, "asymmetry": 0.17, "isotope": "17O", "quadrupole_coupling_size_MHz": 6.75, "highest_NQR_line_MHz": 2.01}}}, "structure": {"cell": {"a": 5.579, "b": 5.611, "c": 9.656, "beta": 125.22}, "sites": [["La", "4e", 0.2581, 0.0384, 0.7499], ["Mg", "2a", 0, 0, 0], ["Pd", "2d", 0.5, 0, 0.5], ["O", "4e", 0.1731, 0.017, 0.253], ["O", "4e", 0.2588, 0.71, 0.0429], ["O", "4e", 0.3346, 0.2156, 0.0433]], "relaxed_in": "r²SCAN", "starting_structure": "a calculated one from the Alexandria database"}, "ground_state": {"method": "r²SCAN", "program": "dft", "energy_above_hull_meV_per_atom": 0, "magnetic_order": "none"}, "notes_on_the_results": {"notes": ["In 10²¹ V/m², Vzz comes out as +0.34 (asymmetry 0.45) at Pd. That isn't given as a value, since it's what is left of large parts that cancel, on which our codes have disagreed.", "Where the asymmetry is near 1, Vzz's sign and axis say little."]}, "run_times": {"this_property": ["r²SCAN single point with electric field gradients (20 atoms, 150 k-points): 10 s on 16 vCPUs (AMD EPYC)."]}}